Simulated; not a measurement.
{"formula": "VRh6Sn", "space_group": "P4/mmm", "property": "Bader charges", "method": {"name": "r²SCAN, with Bader's analysis of the density", "program": "our DFT code", "known_error": "In our tests on over 100 crystals, our DFT code's and VASP's mean charges of an element differed by 0.01 e in the median, and by about 0.3 e at most, in perchlorates, where our DFT code's match a calculation with all the electrons."}, "notes": ["Sites are numbered by element in the order of the structure's list, and are given only where an element's atoms differ by 0.05 e or more.", "A Bader charge is not an oxidation state: in a salt it's usually smaller, and in an alloy it also counts how the atoms share the space.", "Our own script averages the atoms' charges, and gives any maximum of the density on a bond between two like atoms of a non-metal or metalloid to those atoms.", "Electrons between the atoms, as in an electride, count as an atom's unless the density has a maximum there.", "The values leave out spin–orbit coupling."], "structure": {"cell": {"a": 3.845, "c": 7.715}, "sites": [["V", "1a", 0, 0, 0], ["Rh", "1c", 0.5, 0.5, 0], ["Rh", "1d", 0.5, 0.5, 0.5], ["Rh", "4i", 0, 0.5, 0.2344], ["Sn", "1b", 0, 0, 0.5]], "relaxed_in": "r²SCAN", "starting_structure": "a calculated one from the Alexandria database"}, "values": {"mean_charges_e": {"V": 1.32, "Rh": -0.36, "Sn": 0.87}, "charges_of_unlike_sites_e": {"Rh1": -0.33, "Rh2": -0.39, "Rh3": -0.37}, "mean_basin_volumes_Å3": {"V": 9.0, "Rh": 15.1, "Sn": 14.2}}, "ground_state": {"method": "r²SCAN", "program": "our DFT code", "energy_above_hull_meV_per_atom": 0, "magnetic_order": "none"}, "run_times": {"this_property": ["Our DFT code, r²SCAN single point with Bader charges (8 atoms, 810 k-points): 25 s on 4 vCPUs (AMD EPYC)."]}}